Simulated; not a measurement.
{"fragment": "Al(C2H5)3", "formula": "AlC6H15", "covered_by": "CO*, 6 in the cell, or 6.4 a nm²", "face": "NiAl(110)", "about": "Part of a network of reactions for the thermal atomic layer deposition of NiAl on itself. The slab was cut from the crystal at rev-vdW-DF2's lattice (a = 2.881 Å), and is 6.2 Å thick, with its lowest 50% of atoms held and Al and Ni outermost. In rev-vdW-DF2 it had the lowest surface energy of 8 endings of 5 low-index faces that aren't polar, each in its smallest cell, at chemical potentials midway between those of the film's equilibria with its two neighbouring solids. In rev-vdW-DF2's tests of this slab with Cl, CO and an adatom, a finer k-mesh than the energies' moved an energy of adsorption by up to 0.02 eV (1.2%), a wider cell (where the site was the same) by 0.01 eV (1.1%), and more held layers by 0.04 eV (2.9%), where the percentages are of those energies' mean size.", "method": "Plane-wave PAW DFT in our DFT code. rev-vdW-DF2 made the structures and vibrations, from starts that learned potentials proposed, and r²SCAN+rVV10, optB88-vdW and RPBE are single points on those structures. optB88-vdW is close kin to rev-vdW-DF2, so their agreement shows little. RPBE has no dispersion, so it binds large fragments too weakly, to the slab and to each other. A star marks what is adsorbed. Energies are electronic, with no zero-point energy unless they say so. PET-MAD ran with D3 dispersion. The slab is Al32Ni32, with its lowest 32 atoms held, in a cell of 0.94 nm² by 27.5 Å, with a dipole correction. Its k-mesh is 2×2 shifted for structures and 3×3 for energies, which are extrapolated from a Gaussian smearing of 0.2 eV. Each energy had a search for lower electronic states. rev-vdW-DF2's also tested for a magnet, and the other methods have spin only where it found one. In a bond or a structure the slab's atoms are marked (s) and the layer's (l), and z is from the slab's highest atom under the layer alone. Atoms count as bonded within 1.22 times the sum of their covalent radii plus 0.1 Å, and hollows of different stacking aren't told apart. Wavenumbers are with the slab held still, so by the reduced mass the stretch of a bond to one of its atoms is too low, by up to about half where that atom is much the lighter. The layer is held still too, so the stretch of a heavy atom's bond to one of its light atoms can be several times too low. The layer's copies are spectators, and whatever the equation names is added to them. Every structure has that same count, which stay whole on the slab but are arranged anew, and its energy is taken against the layer alone, as its own search arranged it, which needn't be the lowest way. What is added can squeeze the spectators into the rest of a small cell, which can cost more than on a wide face at this coverage. Only a metal atom that is added, bare or in a complex, may bond to spectators, and not if one of its ligands is their like. Any other bond to one counts as another species, and so as another step. Whether such a layer would form, or last at a process's temperature, isn't tested here.", "the_layer_alone_in_rev-vdW-DF2": {"copies_by_their_bonds": {"C to 1 Ni": 6}}, "known_errors": ["Against 9 binding energies of H, O and small molecules on Ru, Rh and Ir, derived from measurements, the mean absolute error was 0.33 eV (29% of the mean size) in rev-vdW-DF2, 0.49 (43%) in r²SCAN+rVV10, 0.33 (29%) in optB88-vdW and 0.29 (25%) in RPBE. In rev-vdW-DF2, all of them were too strong. RPBE's error is mostly that of NH₃ and two alkanes, which it binds too weakly or not at all. In rev-vdW-DF2, 7 differences between them of over 0.2 eV (0.61 on average) were 25% off, and 100% had the right sign. So rev-vdW-DF2 missed our pass mark (0.2 eV and 25%, with differences under 50% off and 85% right in sign). Trends between faces are barely tested. No measured case had a halogen, a precursor or a large ligand, or was on Mo or a compound.", "In all 26 whole reactions that were checked against tabulated enthalpies (of metal halides, carbonyls and RuO₄), all four methods put the way from the gaseous precursor to the film too far uphill, by a mean 1.6 to 1.9 eV a molecule (47% to 57% of the mean size). Their spread doesn't show this error, and how it's shared among the steps is unknown.", "That check is of clean faces. Among spectators only two values were checked, water's binding among O on Ru and CO's barrier to burning among O on Rh (with 0.44 of a layer, against the measured 0.5), and the mean absolute error was 0.18 eV (20% of the mean size) in rev-vdW-DF2, 0.33 (37%) in r²SCAN+rVV10, 0.18 (21%) in optB88-vdW and 0.27 (30%) in RPBE. These are too few for a pass.", "A lower arrangement may exist. A fragment that is no step's reactant has seldom had such a start.", "Of 161 random states and tops on covered faces, a search twice as long from another seed found one lower by over 0.1 eV for 29 (18%), by 1.12 eV at most, and only a higher one for 25. It found one for 1 of the 2 that had none.", "In 14 random cases with no spin in the narrower cells, VASP's r²SCAN+rVV10 gave the saddles' heights over their two ends within 0.008 eV of this program's on average (1.0% of their mean size), and 0.04 eV at worst."], "search": "The learned potential PET-MAD relaxed 56 starts, and then 48 changes to the lowest. The starts brought the free molecule down onto the layer or into a hole in it, or took its poses from the clean face, so a lower form may lie behind a barrier. Some were set aside, as it broke up (5 starts). Another learned potential relaxed the lowest again. DFT relaxed 5 of the proposed structures.", "reaction": "Al(C2H5)3(g) → Al(C2H5)3*", "its_energy_eV": {"covered": {"rev-vdW-DF2": -0.77, "r²SCAN+rVV10": -0.87, "optB88-vdW": -1.0, "RPBE": 0.66, "range": "1.66 eV, 201% of their mean size (0.23 eV without RPBE)", "signs": "differ, but only by RPBE's"}, "clean": {"rev-vdW-DF2": -1.2, "r²SCAN+rVV10": -1.37, "optB88-vdW": -1.25, "RPBE": 0.16}}, "rise_from_the_clean_face_eV": {"rev-vdW-DF2": 0.43, "r²SCAN+rVV10": 0.5, "optB88-vdW": 0.25, "RPBE": 0.49, "range": "0.25 eV, 60% of their mean size (0.25 eV without RPBE)", "signs": "agree"}, "entrance": "PET-MAD pressed the molecule through the layer onto the slab and lifted it off in several ways, and DFT relaxed only the highest point of the lowest one or two, with the height of its centre held and springs that keep its bonds from stretching far, which can raise it. A point whose layer then moved by over 0.8 Å is passed over, so the easiest way in may be lower. It lay 4.6 Å from the slab, and at -0.28 eV against the free molecule in rev-vdW-DF2. So no clear barrier over the gas was seen, but the potential may hide one further in. The layer moved by up to 0.3 Å in that relaxation, so a point further in may lie higher.", "in_rev-vdW-DF2": {"bonded": "no bond to the slab; Al to a spectator's O", "bonded_on_the_clean_face": "Al to 2 Al and 2 Ni; C to 1 Al", "bonds_to_the_slab_Å": "none, and the nearest contact is 2.59 Å", "own_bonds_Å": {"Al1–C2": 1.98, "C2–C5": 1.54, "Al1–C9": 1.97, "C9–C12": 1.54, "Al1–C16": 2.02, "C16–C19": 1.52}, "bader_charge_e": 0.11, "bader_charges_e": {"Al1": 2.27, "C2": -0.66, "C5": 0.04, "C9": -0.66, "C12": 0.04, "C16": -0.61, "C19": 0.03}, "work_function_eV": {"the_layer_alone": 5.42, "with_it": 5.24}, "wavenumbers_cm-1": "47 56 64 67 75 81 84 109 111 132 132 160 202 217 227 266 284 320 471 547 587 600 617 668 883 891 901 905 931 936 983 989 1006 1084 1168 1173 1203 1211 1214 1358 1364 1367 1372 1389 1394 1435 1444 1447 1448 1457 1461 2804 2856 2874 2876 2907 2923 2926 2929 2936 2961 2973 2979 2991 2993 2997", "to_the_nearest_spectators_Å": ["Al1–O(l) 2.20", "H17–C(l) 2.72", "H13–O(l) 2.73"], "structure_Å": "Al1 0.00 0.00 4.30; C2 1.97 0.06 4.47; H3 2.26 1.07 4.81; H4 2.40 -0.02 3.45; C5 2.58 -1.00 5.40; H6 2.35 -2.02 5.07; H7 2.19 -0.90 6.43; H8 3.68 -0.92 5.46; C9 -1.20 -0.78 5.66; H10 -0.81 -1.77 5.93; H11 -1.13 -0.18 6.59; C12 -2.67 -0.89 5.22; H13 -2.78 -1.49 4.30; H14 -3.31 -1.37 5.98; H15 -3.12 0.09 5.01; C16 -0.85 1.24 2.96; H17 -1.66 0.63 2.51; H18 -0.07 1.39 2.19; C19 -1.40 2.57 3.48; H20 -1.93 3.15 2.70; H21 -2.11 2.42 4.30; H22 -0.59 3.21 3.86; O(l) -0.10 -1.61 2.81; C(l) -4.21 1.18 1.72; O(l) -2.41 -3.81 2.91"}, "notes": ["Al(C2H5)3* is bound differently on the clean face (Al to 2 Al and 2 Ni; C to 1 Al), so the two faces' values are of unlike states."], "run_times": ["a search for a fragment's layers with the learned potential PET-MAD (104 atoms): 2,151 s on 16 vCPUs (AMD EPYC).", "anneals by molecular dynamics, and relaxations with a learned potential, and not DFT (76 atoms): 77 s on one shared H100.", "relaxations with a learned potential, and not DFT, 2 runs (76 to 98 atoms): 1 to 2 s each on one shared H100.", "rev-vdW-DF2 relaxation of a slab in our DFT code, 10 runs (76 to 98 atoms): 39 to 451 s each on 16 vCPUs (AMD EPYC, Intel Xeon).", "rev-vdW-DF2 single point on a slab in our DFT code, with a search for lower electronic states, 6 runs (76 to 98 atoms): 43 to 691 s each on 16 vCPUs (AMD EPYC, Intel Xeon).", "a search for a fragment's poses with the learned potential PET-MAD (86 atoms): 946 s on 16 vCPUs (AMD EPYC).", "a search for a fragment's poses among spectators with the learned potential PET-MAD (98 atoms): 1,552 s on 16 vCPUs (Intel Xeon).", "r²SCAN+rVV10 single point on a slab in our DFT code, with a search for lower electronic states, 3 runs (76 to 98 atoms): 106 to 278 s each on 16 vCPUs (AMD EPYC, Intel Xeon).", "optB88-vdW single point on a slab in our DFT code, with a search for lower electronic states, 3 runs (76 to 98 atoms): 41 to 197 s each on 16 vCPUs (AMD EPYC, Intel Xeon).", "RPBE single point on a slab in our DFT code, with a search for lower electronic states, 3 runs (76 to 98 atoms): 27 to 36 s each on 16 vCPUs (AMD EPYC).", "rev-vdW-DF2 force constants of an adsorbate by finite differences in our DFT code, 4 runs (98 atoms): 353 to 1,038 s each on 16 vCPUs (AMD EPYC, Intel Xeon).", "rev-vdW-DF2 relaxation with a molecule's height held in our DFT code, with the learned potential PET-MAD choosing the steps, 2 runs (98 atoms): 124 to 297 s each on 16 vCPUs (Intel Xeon)."]}